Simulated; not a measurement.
{"material": "amorphous Ti₀.₇Hf₀.₃O₂ on GaN", "family": "amorphous insulators on GaN and silicon carbide", "design": {"channel": "GaN", "host": "Ti", "guest": "Hf", "share": 0.3, "nitrogen": 0}, "what": "one periodic stack of amorphous Ti₀.₇Hf₀.₃O₂ and GaN(0001), with two interfaces", "formula": "Ga120Hf11Ti25H18N120O81", "method": "Quenched from the melt with the learned potential PET-MAD, and partly relaxed in r²SCAN with the channel's inner planes held. The barriers use this stack's line-up, HSE06 edges for the channel, and dielectric-dependent PBE0 edges for the vibrating glass. The channel is two mirrored halves, whose backs are capped with hydrogen and face each other across a gap.", "check_against_measurements": {"summary": "Barriers for holes were compared with 18 photoemission values from three groups, mostly of simple oxides on GaN. A change of insulator within one group's values was 0.63 eV off, against 1.03 eV for predicting no change, but among the metal oxides alone it was hardly better than predicting no change. Barriers for electrons failed the same check (1.6 eV off, no better than no change), and oxynitrides, the interface's own dipole and the other properties are unchecked.", "properties": {"barrier for holes": {"bar": "missed, with an error in a change of 0.63 eV, where 0.5 was allowed and predicting no change gives 1.03", "least_change_taken_as_resolved": "0.65 eV"}}, "failed": {"barrier for electrons": "an error in a change of 1.63 eV, against a bar of 0.50 and 1.60 for predicting no change"}}, "known_limit": "Against 12 measured cases on GaN and SiC, ten of this method's conduction edges were within about 0.8 eV, as often high as low. MgO's was about 3 eV too low, and that of an oxide of Al and Ti 1.5 eV too high. So a change in the barrier for electrons between insulators was no better than predicting none.", "caveats": ["By our own rule, a cell is partly crystallised if its cations' strongest Bragg peak is over half a perfect crystal's. Glassy ones have 0.15 to 0.4 of it, and some lie between.", "The hybrid's gaps of these glasses can miss those of real films by about 2 eV either way. Silica's is 9.9 eV against a measured 8.9 (Afanas'ev and Stesmans, 2000), and MgO's barriers on GaN are 2.3 eV for holes and 0.1 for electrons, against a measured 1.2 and 2.8 (Supardan and colleagues, 2019)."], "against_photoemission": "This very pair wasn't compared. In the check's TiO₂ on GaN, the insulator's conduction edge over the channel's valence edge is 0.53 eV above one group's measured value, and the barrier for holes is 0.34 eV above one group's measured value. This design may miss by another amount.", "quench_ps": 13.8, "partly_crystallised": false, "strongest_bragg_peak_of_the_cations": 0.455, "barriers_ev": {"electrons": 0.677, "holes": 1.087}, "r2scan_gap_at_one_k_point_ev": 2.329, "largest_force_left_ev_angstrom": 0.042, "structure_from_learned_potential": {"lattice_angstrom": [[9.567, 5.524, 0.0], [-9.567, 5.524, 0.0], [0.0, 0.0, 45.928]], "sites_fractional": [["Ga", 0.0016, 0.5018, 0.6101], ["Ga", 0.1666, 0.8364, 0.612], ["Ga", 0.0014, 0.9991, 0.6123], ["Ga", 0.1696, 0.3329, 0.6098], ["Ga", 0.3365, 0.6666, 0.6117], ["Ga", 0.3455, 0.1693, 0.6136], ["Ga", 0.5015, 0.5012, 0.6098], ["Ga", 0.6674, 0.8309, 0.6105], ["Ga", 0.5007, 0.9953, 0.6098], ["Ga", 0.6677, 0.3345, 0.6089], ["Ga", 0.8356, 0.6682, 0.6119], ["Ga", 0.8342, 0.1657, 0.6075], ["N", 0.1697, 0.6698, 0.5983], ["N", 0.3352, 0.0003, 0.5972], ["N", 0.1732, 0.165, 0.5988], ["N", 0.3329, 0.4993, 0.5965], ["N", 0.5017, 0.8302, 0.596], ["N", 0.5018, 0.3345, 0.5965], ["N", 0.6694, 0.6663, 0.5966], ["N", 0.835, 0.9981, 0.5969], ["N", 0.666, 0.165, 0.5964], ["N", 0.835, 0.5026, 0.5965], ["N", 0.0006, 0.8346, 0.5973], ["N", 0.0037, 0.3349, 0.5961], ["Ga", 0.1677, 0.6678, 0.555], ["Ga", 0.3332, 0.0003, 0.5548], ["Ga", 0.168, 0.1658, 0.5553], ["Ga", 0.3334, 0.5003, 0.5542], ["Ga", 0.5001, 0.8326, 0.5541], ["Ga", 0.4993, 0.3329, 0.5542], ["Ga", 0.6674, 0.6666, 0.5544], ["Ga", 0.8336, 0.9988, 0.5542], ["Ga", 0.6659, 0.1661, 0.5538], ["Ga", 0.8336, 0.5011, 0.5542], ["Ga", 0.0, 0.8334, 0.5548], ["Ga", 0.0011, 0.3342, 0.5538], ["N", 0.0, 0.5, 0.5404], ["N", 0.1667, 0.8333, 0.5404], ["N", 0.0, 0.0, 0.5404], ["N", 0.1667, 0.3333, 0.5404], ["N", 0.3333, 0.6667, 0.5404], ["N", 0.3333, 0.1667, 0.5404], ["N", 0.5, 0.5, 0.5404], ["N", 0.6667, 0.8333, 0.5404], ["N", 0.5, 0.0, 0.5404], ["N", 0.6667, 0.3333, 0.5404], ["N", 0.8333, 0.6667, 0.5404], ["N", 0.8333, 0.1667, 0.5404], ["Ga", 0.0, 0.5, 0.4978], ["Ga", 0.1667, 0.8333, 0.4978], ["Ga", 0.0, 0.0, 0.4978], ["Ga", 0.1667, 0.3333, 0.4978], ["Ga", 0.3333, 0.6667, 0.4978], ["Ga", 0.3333, 0.1667, 0.4978], ["Ga", 0.5, 0.5, 0.4978], ["Ga", 0.6667, 0.8333, 0.4978], ["Ga", 0.5, 0.0, 0.4978], ["Ga", 0.6667, 0.3333, 0.4978], ["Ga", 0.8333, 0.6667, 0.4978], ["Ga", 0.8333, 0.1667, 0.4978], ["N", 0.1667, 0.6667, 0.4839], ["N", 0.3333, 1.0, 0.4839], ["N", 0.1667, 0.1667, 0.4839], ["N", 0.3333, 0.5, 0.4839], ["N", 0.5, 0.8333, 0.4839], ["N", 0.5, 0.3333, 0.4839], ["N", 0.6667, 0.6667, 0.4839], ["N", 0.8333, 1.0, 0.4839], ["N", 0.6667, 0.1667, 0.4839], ["N", 0.8333, 0.5, 0.4839], ["N", 0.0, 0.8333, 0.4839], ["N", 1.0, 0.3333, 0.4839], ["Ga", 0.1667, 0.6667, 0.4413], ["Ga", 0.3333, 1.0, 0.4413], ["Ga", 0.1667, 0.1667, 0.4413], ["Ga", 0.3333, 0.5, 0.4413], ["Ga", 0.5, 0.8333, 0.4413], ["Ga", 0.5, 0.3333, 0.4413], ["Ga", 0.6667, 0.6667, 0.4413], ["Ga", 0.8333, 1.0, 0.4413], ["Ga", 0.6667, 0.1667, 0.4413], ["Ga", 0.8333, 0.5, 0.4413], ["Ga", 0.0, 0.8333, 0.4413], ["Ga", 1.0, 0.3333, 0.4413], ["N", 0.0, 0.5, 0.4273], ["N", 0.1667, 0.8333, 0.4273], ["N", 0.0, 0.0, 0.4273], ["N", 0.1667, 0.3333, 0.4273], ["N", 0.3333, 0.6667, 0.4273], ["N", 0.3333, 0.1667, 0.4273], ["N", 0.5, 0.5, 0.4273], ["N", 0.6667, 0.8333, 0.4273], ["N", 0.5, 0.0, 0.4273], ["N", 0.6667, 0.3333, 0.4273], ["N", 0.8333, 0.6667, 0.4273], ["N", 0.8333, 0.1667, 0.4273], ["Ga", 0.0, 0.5, 0.3847], ["Ga", 0.1667, 0.8333, 0.3847], ["Ga", 0.0, 0.0, 0.3847], ["Ga", 0.1667, 0.3333, 0.3847], ["Ga", 0.3333, 0.6667, 0.3847], ["Ga", 0.3333, 0.1667, 0.3847], ["Ga", 0.5, 0.5, 0.3847], ["Ga", 0.6667, 0.8333, 0.3847], ["Ga", 0.5, 0.0, 0.3847], ["Ga", 0.6667, 0.3333, 0.3847], ["Ga", 0.8333, 0.6667, 0.3847], ["Ga", 0.8333, 0.1667, 0.3847], ["N", 0.1667, 0.6667, 0.3708], ["N", 0.3333, 1.0, 0.3708], ["N", 0.1667, 0.1667, 0.3708], ["N", 0.3333, 0.5, 0.3708], ["N", 0.5, 0.8333, 0.3708], ["N", 0.5, 0.3333, 0.3708], ["N", 0.6667, 0.6667, 0.3708], ["N", 0.8333, 1.0, 0.3708], ["N", 0.6667, 0.1667, 0.3708], ["N", 0.8333, 0.5, 0.3708], ["N", 0.0, 0.8333, 0.3708], ["N", 1.0, 0.3333, 0.3708], ["H", 0.3333, 1.0, 0.3486], ["H", 0.1667, 0.1667, 0.3486], ["H", 0.3333, 0.5, 0.3486], ["H", 0.5, 0.8333, 0.3486], ["H", 0.6667, 0.6667, 0.3486], ["H", 0.6667, 0.1667, 0.3486], ["H", 0.8333, 0.5, 0.3486], ["H", 0.0, 0.8333, 0.3486], ["H", 1.0, 0.3333, 0.3486], ["Ga", 0.9989, 0.5038, 0.9986], ["Ga", 0.1612, 0.8319, 0.0], ["Ga", 0.9947, 0.999, 0.0005], ["Ga", 0.1676, 0.3342, 0.0019], ["Ga", 0.332, 0.6668, 0.9998], ["Ga", 0.3322, 0.1672, 0.0011], ["Ga", 0.4977, 0.4999, 0.0002], ["Ga", 0.6609, 0.8326, 0.9981], ["Ga", 0.4981, 0.0016, 0.0021], ["Ga", 0.6668, 0.3345, 0.9999], ["Ga", 0.8292, 0.6669, 0.9993], ["Ga", 0.8345, 0.1698, 0.0003], ["N", 0.1655, 0.6666, 0.0136], ["N", 0.3274, 0.9982, 0.0144], ["N", 0.1635, 0.1635, 0.0146], ["N", 0.3329, 0.5005, 0.0146], ["N", 0.4984, 0.8344, 0.014], ["N", 0.5008, 0.3346, 0.0144], ["N", 0.6633, 0.668, 0.0134], ["N", 0.8268, 0.9993, 0.0136], ["N", 0.6691, 0.1698, 0.0144], ["N", 0.832, 0.5023, 0.0138], ["N", 0.994, 0.8333, 0.0141], ["N", 0.0011, 0.3379, 0.0139], ["Ga", 0.1665, 0.6663, 0.0561], ["Ga", 0.332, 0.9994, 0.0567], ["Ga", 0.1662, 0.1658, 0.0568], ["Ga", 0.3338, 0.5004, 0.0567], ["Ga", 0.5004, 0.8332, 0.0563], ["Ga", 0.5007, 0.3339, 0.0566], ["Ga", 0.6666, 0.6672, 0.056], ["Ga", 0.8319, 0.9995, 0.0562], ["Ga", 0.6676, 0.1677, 0.0567], ["Ga", 0.8334, 0.5005, 0.0561], ["Ga", 0.999, 0.8332, 0.0564], ["Ga", 0.0001, 0.3345, 0.0564], ["N", 0.0, 0.5, 0.0705], ["N", 0.1667, 0.8333, 0.0705], ["N", 0.0, 0.0, 0.0705], ["N", 0.1667, 0.3333, 0.0705], ["N", 0.3333, 0.6667, 0.0705], ["N", 0.3333, 0.1667, 0.0705], ["N", 0.5, 0.5, 0.0705], ["N", 0.6667, 0.8333, 0.0705], ["N", 0.5, 0.0, 0.0705], ["N", 0.6667, 0.3333, 0.0705], ["N", 0.8333, 0.6667, 0.0705], ["N", 0.8333, 0.1667, 0.0705], ["Ga", 0.0, 0.5, 0.1131], ["Ga", 0.1667, 0.8333, 0.1131], ["Ga", 0.0, 0.0, 0.1131], ["Ga", 0.1667, 0.3333, 0.1131], ["Ga", 0.3333, 0.6667, 0.1131], ["Ga", 0.3333, 0.1667, 0.1131], ["Ga", 0.5, 0.5, 0.1131], ["Ga", 0.6667, 0.8333, 0.1131], ["Ga", 0.5, 0.0, 0.1131], ["Ga", 0.6667, 0.3333, 0.1131], ["Ga", 0.8333, 0.6667, 0.1131], ["Ga", 0.8333, 0.1667, 0.1131], ["N", 0.1667, 0.6667, 0.127], ["N", 0.3333, 1.0, 0.127], ["N", 0.1667, 0.1667, 0.127], ["N", 0.3333, 0.5, 0.127], ["N", 0.5, 0.8333, 0.127], ["N", 0.5, 0.3333, 0.127], ["N", 0.6667, 0.6667, 0.127], ["N", 0.8333, 1.0, 0.127], ["N", 0.6667, 0.1667, 0.127], ["N", 0.8333, 0.5, 0.127], ["N", 0.0, 0.8333, 0.127], ["N", 1.0, 0.3333, 0.127], ["Ga", 0.1667, 0.6667, 0.1696], ["Ga", 0.3333, 1.0, 0.1696], ["Ga", 0.1667, 0.1667, 0.1696], ["Ga", 0.3333, 0.5, 0.1696], ["Ga", 0.5, 0.8333, 0.1696], ["Ga", 0.5, 0.3333, 0.1696], ["Ga", 0.6667, 0.6667, 0.1696], ["Ga", 0.8333, 1.0, 0.1696], ["Ga", 0.6667, 0.1667, 0.1696], ["Ga", 0.8333, 0.5, 0.1696], ["Ga", 0.0, 0.8333, 0.1696], ["Ga", 1.0, 0.3333, 0.1696], ["N", 0.0, 0.5, 0.1836], ["N", 0.1667, 0.8333, 0.1836], ["N", 0.0, 0.0, 0.1836], ["N", 0.1667, 0.3333, 0.1836], ["N", 0.3333, 0.6667, 0.1836], ["N", 0.3333, 0.1667, 0.1836], ["N", 0.5, 0.5, 0.1836], ["N", 0.6667, 0.8333, 0.1836], ["N", 0.5, 0.0, 0.1836], ["N", 0.6667, 0.3333, 0.1836], ["N", 0.8333, 0.6667, 0.1836], ["N", 0.8333, 0.1667, 0.1836], ["Ga", 0.0, 0.5, 0.2262], ["Ga", 0.1667, 0.8333, 0.2262], ["Ga", 0.0, 0.0, 0.2262], ["Ga", 0.1667, 0.3333, 0.2262], ["Ga", 0.3333, 0.6667, 0.2262], ["Ga", 0.3333, 0.1667, 0.2262], ["Ga", 0.5, 0.5, 0.2262], ["Ga", 0.6667, 0.8333, 0.2262], ["Ga", 0.5, 0.0, 0.2262], ["Ga", 0.6667, 0.3333, 0.2262], ["Ga", 0.8333, 0.6667, 0.2262], ["Ga", 0.8333, 0.1667, 0.2262], ["N", 0.1667, 0.6667, 0.2401], ["N", 0.3333, 1.0, 0.2401], ["N", 0.1667, 0.1667, 0.2401], ["N", 0.3333, 0.5, 0.2401], ["N", 0.5, 0.8333, 0.2401], ["N", 0.5, 0.3333, 0.2401], ["N", 0.6667, 0.6667, 0.2401], ["N", 0.8333, 1.0, 0.2401], ["N", 0.6667, 0.1667, 0.2401], ["N", 0.8333, 0.5, 0.2401], ["N", 0.0, 0.8333, 0.2401], ["N", 1.0, 0.3333, 0.2401], ["H", 0.3333, 1.0, 0.2623], ["H", 0.1667, 0.1667, 0.2623], ["H", 0.3333, 0.5, 0.2623], ["H", 0.5, 0.8333, 0.2623], ["H", 0.6667, 0.6667, 0.2623], ["H", 0.6667, 0.1667, 0.2623], ["H", 0.8333, 0.5, 0.2623], ["H", 0.0, 0.8333, 0.2623], ["H", 1.0, 0.3333, 0.2623], ["O", 0.3542, 0.6534, 0.6515], ["O", 0.6982, 0.8795, 0.8932], ["Ti", 0.6537, 0.117, 0.7196], ["O", 0.3511, 0.6638, 0.9609], ["Ti", 0.31, 0.1241, 0.8416], ["O", 0.1878, 0.3199, 0.7463], ["O", 0.3844, 0.7781, 0.8031], ["Hf", 0.8433, 0.3436, 0.9327], ["O", 0.7632, 0.1605, 0.864], ["O", 0.7789, 0.9362, 0.8083], ["Ti", 0.0672, 0.0715, 0.8827], ["O", 0.4971, 0.4979, 0.6496], ["O", 0.814, 0.4992, 0.9148], ["O", 0.6215, 0.0803, 0.811], ["Ti", 0.6255, 0.0172, 0.8866], ["O", 0.5093, 0.6655, 0.6942], ["O", 0.1983, 0.0224, 0.6968], ["O", 0.3723, 0.7023, 0.7458], ["O", 0.1267, 0.6984, 0.9084], ["Hf", 0.232, 0.3023, 0.7883], ["Hf", 0.7822, 0.0999, 0.783], ["O", 0.9586, 0.3017, 0.6924], ["O", 0.9728, 0.5069, 0.9586], ["O", 0.4471, 0.8329, 0.9071], ["Ti", 0.2205, 0.1762, 0.7189], ["O", 0.9597, 0.8141, 0.9132], ["Hf", 0.3427, 0.9865, 0.675], ["O", 0.5059, 0.342, 0.9179], ["O", 0.0741, 0.5926, 0.8128], ["Ti", 0.6813, 0.6615, 0.6759], ["O", 0.6598, 0.1561, 0.9159], ["O", 0.1779, 0.3087, 0.9623], ["O", 0.2826, 0.7841, 0.8516], ["O", 0.6714, 0.3681, 0.8323], ["Ti", 0.8469, 0.3364, 0.6671], ["O", 0.674, 0.3358, 0.959], ["O", 0.1146, 0.8045, 0.9617], ["Ti", 0.3537, 0.333, 0.9367], ["O", 0.6436, 0.9899, 0.6964], ["O", 0.7286, 0.3008, 0.7004], ["Ti", 0.0056, 0.1778, 0.6685], ["O", 0.9747, 0.489, 0.6498], ["O", 0.6236, 0.6255, 0.8406], ["O", 0.1072, 0.2288, 0.8648], ["Ti", 0.7209, 0.2357, 0.8329], ["O", 0.0535, 0.697, 0.7006], ["Hf", 0.8152, 0.8504, 0.9285], ["O", 0.4935, 0.494, 0.9593], ["O", 0.1611, 0.8691, 0.6515], ["Ti", 0.171, 0.3869, 0.8898], ["O", 0.407, 0.173, 0.6524], ["Ti", 0.4368, 0.9242, 0.8324], ["O", 0.362, 0.0311, 0.817], ["Ti", 0.2274, 0.6054, 0.8267], ["O", 0.3612, 0.1988, 0.9613], ["O", 0.0504, 0.488, 0.7479], ["O", 0.1669, 0.324, 0.6515], ["Ti", 0.4946, 0.1509, 0.9383], ["O", 0.3517, 0.823, 0.6958], ["O", 0.4219, 0.3048, 0.8535], ["Hf", 0.7113, 0.8269, 0.8494], ["O", 0.648, 0.6465, 0.9152], ["O", 0.1825, 0.142, 0.8185], ["O", 0.1995, 0.4957, 0.7041], ["Ti", 0.6676, 0.509, 0.9327], ["O", 0.8565, 0.2925, 0.8035], ["O", 0.237, 0.1197, 0.7571], ["O", 0.3567, 0.3216, 0.699], ["O", 0.6513, 0.8189, 0.9571], ["Ti", 0.1279, 0.9236, 0.761], ["O", 0.9918, 0.0177, 0.653], ["Ti", 0.5502, 0.4387, 0.8294], ["O", 0.1982, 0.0128, 0.8711], ["O", 0.874, 0.2041, 0.96], ["O", 0.3387, 0.4875, 0.9121], ["O", 0.1852, 0.2134, 0.9144], ["O", 0.478, 0.9514, 0.6491], ["O", 0.8438, 0.1997, 0.7434], ["O", 0.6816, 0.3288, 0.6492], ["Hf", 0.3461, 0.4862, 0.6772], ["O", 0.8053, 0.7833, 0.6992], ["Hf", 0.2906, 0.8638, 0.893], ["O", 0.8398, 0.6948, 0.6519], ["Hf", 0.475, 0.688, 0.9299], ["O", 0.3506, 0.0311, 0.9176], ["O", 0.4882, 0.1288, 0.7056], ["Ti", 0.0203, 0.1816, 0.941], ["O", 0.2361, 0.8324, 0.7539], ["Ti", 0.0439, 0.3349, 0.7286], ["O", 0.9302, 0.0496, 0.9096], ["O", 0.0154, 0.8772, 0.7328], ["Hf", 0.1952, 0.6659, 0.7198], ["Ti", 0.5099, 0.8161, 0.6739], ["O", 0.6492, 0.8116, 0.6508], ["O", 0.4376, 0.3851, 0.7977], ["Ti", 0.0006, 0.6915, 0.9344], ["Ti", 0.9804, 0.007, 0.8123], ["O", 0.5903, 0.0052, 0.7559], ["O", 0.0152, 0.8887, 0.7936], ["O", 0.8105, 0.6625, 0.9586], ["O", 0.9636, 0.0072, 0.9606], ["O", 0.0138, 0.334, 0.9136], ["O", 0.8415, 0.5328, 0.7771], ["O", 0.5709, 0.884, 0.8493], ["O", 0.1929, 0.5108, 0.8627], ["O", 0.0512, 0.1553, 0.7062], ["Ti", 0.95, 0.478, 0.7837], ["Ti", 0.5663, 0.3091, 0.6821], ["O", 0.6396, 0.4858, 0.6928], ["O", 0.9948, 0.1522, 0.7885], ["O", 0.2306, 0.4646, 0.8056], ["O", 0.499, 0.0354, 0.9638], ["Ti", 0.4069, 0.8449, 0.7653], ["Hf", 0.0027, 0.8327, 0.6866], ["O", 0.8513, 0.1829, 0.6479], ["O", 0.9299, 0.9484, 0.8527], ["O", 0.4797, 0.0354, 0.868]]}, "structure_after_r2scan": {"lattice_angstrom": [[9.567, 5.524, 0.0], [-9.567, 5.524, 0.0], [0.0, 0.0, 45.928]], "sites_fractional": [["Ga", 0.0015, 0.5009, 0.6102], ["Ga", 0.1662, 0.8355, 0.6121], ["Ga", 0.0019, 0.999, 0.6121], ["Ga", 0.1696, 0.3323, 0.6097], ["Ga", 0.3364, 0.6656, 0.6117], ["Ga", 0.3459, 0.1683, 0.6136], ["Ga", 0.5014, 0.5004, 0.6099], ["Ga", 0.6674, 0.8303, 0.6107], ["Ga", 0.5003, 0.994, 0.6098], ["Ga", 0.6681, 0.3339, 0.609], ["Ga", 0.8355, 0.668, 0.6119], ["Ga", 0.8343, 0.1651, 0.6076], ["N", 0.1697, 0.6691, 0.5984], ["N", 0.335, 0.9994, 0.5972], ["N", 0.1737, 0.165, 0.5987], ["N", 0.333, 0.4987, 0.5965], ["N", 0.5017, 0.8292, 0.596], ["N", 0.5023, 0.3338, 0.5966], ["N", 0.6694, 0.6659, 0.5966], ["N", 0.835, 0.9976, 0.5969], ["N", 0.6659, 0.1642, 0.5965], ["N", 0.8352, 0.5023, 0.5966], ["N", 0.0007, 0.8341, 0.5973], ["N", 0.0037, 0.3342, 0.5961], ["Ga", 0.1677, 0.6678, 0.5551], ["Ga", 0.3331, 0.0002, 0.5549], ["Ga", 0.1682, 0.1659, 0.5553], ["Ga", 0.3333, 0.5003, 0.5543], ["Ga", 0.5002, 0.8325, 0.5542], ["Ga", 0.4994, 0.3329, 0.5543], ["Ga", 0.6674, 0.6666, 0.5545], ["Ga", 0.8335, 0.9987, 0.5543], ["Ga", 0.6658, 0.166, 0.5539], ["Ga", 0.8336, 0.5011, 0.5543], ["Ga", 1.0, 0.8334, 0.5548], ["Ga", 0.0012, 0.3342, 0.5539], ["N", 0.0, 0.5, 0.5404], ["N", 0.1667, 0.8333, 0.5404], ["N", 0.0, 0.0, 0.5404], ["N", 0.1667, 0.3333, 0.5404], ["N", 0.3333, 0.6667, 0.5404], ["N", 0.3333, 0.1667, 0.5404], ["N", 0.5, 0.5, 0.5404], ["N", 0.6667, 0.8333, 0.5404], ["N", 0.5, 0.0, 0.5404], ["N", 0.6667, 0.3333, 0.5404], ["N", 0.8333, 0.6667, 0.5404], ["N", 0.8333, 0.1667, 0.5404], ["Ga", 0.0, 0.5, 0.4978], ["Ga", 0.1667, 0.8333, 0.4978], ["Ga", 0.0, 0.0, 0.4978], ["Ga", 0.1667, 0.3333, 0.4978], ["Ga", 0.3333, 0.6667, 0.4978], ["Ga", 0.3333, 0.1667, 0.4978], ["Ga", 0.5, 0.5, 0.4978], ["Ga", 0.6667, 0.8333, 0.4978], ["Ga", 0.5, 0.0, 0.4978], ["Ga", 0.6667, 0.3333, 0.4978], ["Ga", 0.8333, 0.6667, 0.4978], ["Ga", 0.8333, 0.1667, 0.4978], ["N", 0.1667, 0.6667, 0.4839], ["N", 0.3333, 1.0, 0.4839], ["N", 0.1667, 0.1667, 0.4839], ["N", 0.3333, 0.5, 0.4839], ["N", 0.5, 0.8333, 0.4839], ["N", 0.5, 0.3333, 0.4839], ["N", 0.6667, 0.6667, 0.4839], ["N", 0.8333, 1.0, 0.4839], ["N", 0.6667, 0.1667, 0.4839], ["N", 0.8333, 0.5, 0.4839], ["N", 0.0, 0.8333, 0.4839], ["N", 1.0, 0.3333, 0.4839], ["Ga", 0.1667, 0.6667, 0.4413], ["Ga", 0.3333, 1.0, 0.4413], ["Ga", 0.1667, 0.1667, 0.4413], ["Ga", 0.3333, 0.5, 0.4413], ["Ga", 0.5, 0.8333, 0.4413], ["Ga", 0.5, 0.3333, 0.4413], ["Ga", 0.6667, 0.6667, 0.4413], ["Ga", 0.8333, 1.0, 0.4413], ["Ga", 0.6667, 0.1667, 0.4413], ["Ga", 0.8333, 0.5, 0.4413], ["Ga", 0.0, 0.8333, 0.4413], ["Ga", 1.0, 0.3333, 0.4413], ["N", 0.0, 0.5, 0.4273], ["N", 0.1667, 0.8333, 0.4273], ["N", 0.0, 0.0, 0.4273], ["N", 0.1667, 0.3333, 0.4273], ["N", 0.3333, 0.6667, 0.4273], ["N", 0.3333, 0.1667, 0.4273], ["N", 0.5, 0.5, 0.4273], ["N", 0.6667, 0.8333, 0.4273], ["N", 0.5, 0.0, 0.4273], ["N", 0.6667, 0.3333, 0.4273], ["N", 0.8333, 0.6667, 0.4273], ["N", 0.8333, 0.1667, 0.4273], ["Ga", 0.0, 0.5, 0.3847], ["Ga", 0.1667, 0.8333, 0.3847], ["Ga", 0.0, 0.0, 0.3847], ["Ga", 0.1667, 0.3333, 0.3847], ["Ga", 0.3333, 0.6667, 0.3847], ["Ga", 0.3333, 0.1667, 0.3847], ["Ga", 0.5, 0.5, 0.3847], ["Ga", 0.6667, 0.8333, 0.3847], ["Ga", 0.5, 0.0, 0.3847], ["Ga", 0.6667, 0.3333, 0.3847], ["Ga", 0.8333, 0.6667, 0.3847], ["Ga", 0.8333, 0.1667, 0.3847], ["N", 0.1667, 0.6667, 0.3708], ["N", 0.3333, 1.0, 0.3708], ["N", 0.1667, 0.1667, 0.3708], ["N", 0.3333, 0.5, 0.3708], ["N", 0.5, 0.8333, 0.3708], ["N", 0.5, 0.3333, 0.3708], ["N", 0.6667, 0.6667, 0.3708], ["N", 0.8333, 1.0, 0.3708], ["N", 0.6667, 0.1667, 0.3708], ["N", 0.8333, 0.5, 0.3708], ["N", 0.0, 0.8333, 0.3708], ["N", 1.0, 0.3333, 0.3708], ["H", 0.3333, 1.0, 0.3486], ["H", 0.1667, 0.1667, 0.3486], ["H", 0.3333, 0.5, 0.3486], ["H", 0.5, 0.8333, 0.3486], ["H", 0.6667, 0.6667, 0.3486], ["H", 0.6667, 0.1667, 0.3486], ["H", 0.8333, 0.5, 0.3486], ["H", 0.0, 0.8333, 0.3486], ["H", 1.0, 0.3333, 0.3486], ["Ga", 0.9988, 0.5036, 0.9988], ["Ga", 0.1614, 0.8319, 0.0001], ["Ga", 0.9952, 0.9992, 0.0005], ["Ga", 0.1679, 0.3343, 0.0019], ["Ga", 0.3323, 0.6671, 0.9999], ["Ga", 0.3325, 0.1675, 0.0008], ["Ga", 0.498, 0.5002, 0.0001], ["Ga", 0.6619, 0.833, 0.9982], ["Ga", 0.4981, 0.0016, 0.0019], ["Ga", 0.6669, 0.3343, 0.9999], ["Ga", 0.829, 0.666, 0.9996], ["Ga", 0.8348, 0.1697, 0.0004], ["N", 0.1657, 0.6667, 0.0136], ["N", 0.3278, 0.9987, 0.0142], ["N", 0.1639, 0.1638, 0.0144], ["N", 0.3332, 0.5006, 0.0145], ["N", 0.4992, 0.8348, 0.0139], ["N", 0.5009, 0.3348, 0.0142], ["N", 0.6634, 0.6681, 0.0135], ["N", 0.8278, 0.9997, 0.0136], ["N", 0.669, 0.1695, 0.0142], ["N", 0.8321, 0.5017, 0.0139], ["N", 0.9942, 0.8332, 0.014], ["N", 0.0015, 0.3377, 0.0138], ["Ga", 0.1664, 0.6663, 0.0561], ["Ga", 0.332, 0.9996, 0.0566], ["Ga", 0.1663, 0.1658, 0.0567], ["Ga", 0.3338, 0.5004, 0.0567], ["Ga", 0.5004, 0.8333, 0.0563], ["Ga", 0.5006, 0.334, 0.0565], ["Ga", 0.6665, 0.6671, 0.056], ["Ga", 0.8319, 0.9996, 0.0562], ["Ga", 0.6676, 0.1676, 0.0566], ["Ga", 0.8333, 0.5004, 0.0562], ["Ga", 0.999, 0.8332, 0.0564], ["Ga", 0.0002, 0.3346, 0.0564], ["N", 0.0, 0.5, 0.0705], ["N", 0.1667, 0.8333, 0.0705], ["N", 0.0, 0.0, 0.0705], ["N", 0.1667, 0.3333, 0.0705], ["N", 0.3333, 0.6667, 0.0705], ["N", 0.3333, 0.1667, 0.0705], ["N", 0.5, 0.5, 0.0705], ["N", 0.6667, 0.8333, 0.0705], ["N", 0.5, 0.0, 0.0705], ["N", 0.6667, 0.3333, 0.0705], ["N", 0.8333, 0.6667, 0.0705], ["N", 0.8333, 0.1667, 0.0705], ["Ga", 0.0, 0.5, 0.1131], ["Ga", 0.1667, 0.8333, 0.1131], ["Ga", 0.0, 0.0, 0.1131], ["Ga", 0.1667, 0.3333, 0.1131], ["Ga", 0.3333, 0.6667, 0.1131], ["Ga", 0.3333, 0.1667, 0.1131], ["Ga", 0.5, 0.5, 0.1131], ["Ga", 0.6667, 0.8333, 0.1131], ["Ga", 0.5, 0.0, 0.1131], ["Ga", 0.6667, 0.3333, 0.1131], ["Ga", 0.8333, 0.6667, 0.1131], ["Ga", 0.8333, 0.1667, 0.1131], ["N", 0.1667, 0.6667, 0.127], ["N", 0.3333, 1.0, 0.127], ["N", 0.1667, 0.1667, 0.127], ["N", 0.3333, 0.5, 0.127], ["N", 0.5, 0.8333, 0.127], ["N", 0.5, 0.3333, 0.127], ["N", 0.6667, 0.6667, 0.127], ["N", 0.8333, 1.0, 0.127], ["N", 0.6667, 0.1667, 0.127], ["N", 0.8333, 0.5, 0.127], ["N", 0.0, 0.8333, 0.127], ["N", 1.0, 0.3333, 0.127], ["Ga", 0.1667, 0.6667, 0.1696], ["Ga", 0.3333, 1.0, 0.1696], ["Ga", 0.1667, 0.1667, 0.1696], ["Ga", 0.3333, 0.5, 0.1696], ["Ga", 0.5, 0.8333, 0.1696], ["Ga", 0.5, 0.3333, 0.1696], ["Ga", 0.6667, 0.6667, 0.1696], ["Ga", 0.8333, 1.0, 0.1696], ["Ga", 0.6667, 0.1667, 0.1696], ["Ga", 0.8333, 0.5, 0.1696], ["Ga", 0.0, 0.8333, 0.1696], ["Ga", 1.0, 0.3333, 0.1696], ["N", 0.0, 0.5, 0.1836], ["N", 0.1667, 0.8333, 0.1836], ["N", 0.0, 0.0, 0.1836], ["N", 0.1667, 0.3333, 0.1836], ["N", 0.3333, 0.6667, 0.1836], ["N", 0.3333, 0.1667, 0.1836], ["N", 0.5, 0.5, 0.1836], ["N", 0.6667, 0.8333, 0.1836], ["N", 0.5, 0.0, 0.1836], ["N", 0.6667, 0.3333, 0.1836], ["N", 0.8333, 0.6667, 0.1836], ["N", 0.8333, 0.1667, 0.1836], ["Ga", 0.0, 0.5, 0.2262], ["Ga", 0.1667, 0.8333, 0.2262], ["Ga", 0.0, 0.0, 0.2262], ["Ga", 0.1667, 0.3333, 0.2262], ["Ga", 0.3333, 0.6667, 0.2262], ["Ga", 0.3333, 0.1667, 0.2262], ["Ga", 0.5, 0.5, 0.2262], ["Ga", 0.6667, 0.8333, 0.2262], ["Ga", 0.5, 0.0, 0.2262], ["Ga", 0.6667, 0.3333, 0.2262], ["Ga", 0.8333, 0.6667, 0.2262], ["Ga", 0.8333, 0.1667, 0.2262], ["N", 0.1667, 0.6667, 0.2401], ["N", 0.3333, 1.0, 0.2401], ["N", 0.1667, 0.1667, 0.2401], ["N", 0.3333, 0.5, 0.2401], ["N", 0.5, 0.8333, 0.2401], ["N", 0.5, 0.3333, 0.2401], ["N", 0.6667, 0.6667, 0.2401], ["N", 0.8333, 1.0, 0.2401], ["N", 0.6667, 0.1667, 0.2401], ["N", 0.8333, 0.5, 0.2401], ["N", 0.0, 0.8333, 0.2401], ["N", 1.0, 0.3333, 0.2401], ["H", 0.3333, 1.0, 0.2623], ["H", 0.1667, 0.1667, 0.2623], ["H", 0.3333, 0.5, 0.2623], ["H", 0.5, 0.8333, 0.2623], ["H", 0.6667, 0.6667, 0.2623], ["H", 0.6667, 0.1667, 0.2623], ["H", 0.8333, 0.5, 0.2623], ["H", 0.0, 0.8333, 0.2623], ["H", 1.0, 0.3333, 0.2623], ["O", 0.3532, 0.6511, 0.6515], ["O", 0.7017, 0.8802, 0.8927], ["Ti", 0.6501, 0.1133, 0.7196], ["O", 0.3521, 0.6651, 0.961], ["Ti", 0.3106, 0.1295, 0.8413], ["O", 0.1857, 0.3169, 0.7467], ["O", 0.3785, 0.7766, 0.8033], ["Hf", 0.8411, 0.3412, 0.933], ["O", 0.7631, 0.1594, 0.8637], ["O", 0.7779, 0.9335, 0.8077], ["Ti", 0.07, 0.0825, 0.8817], ["O", 0.4949, 0.4963, 0.6494], ["O", 0.8138, 0.4973, 0.915], ["O", 0.6211, 0.0783, 0.8109], ["Ti", 0.628, 0.0175, 0.8867], ["O", 0.5087, 0.6634, 0.694], ["O", 0.1984, 0.0214, 0.6966], ["O", 0.3706, 0.6984, 0.7461], ["O", 0.1276, 0.6946, 0.9089], ["Hf", 0.2309, 0.3062, 0.7889], ["Hf", 0.7805, 0.0953, 0.7829], ["O", 0.9578, 0.2997, 0.6925], ["O", 0.9714, 0.5044, 0.9588], ["O", 0.4482, 0.8295, 0.9072], ["Ti", 0.2196, 0.1739, 0.7192], ["O", 0.9562, 0.8072, 0.9137], ["Hf", 0.3424, 0.9843, 0.6751], ["O", 0.5055, 0.3422, 0.9181], ["O", 0.0681, 0.5935, 0.8127], ["Ti", 0.6812, 0.6619, 0.6759], ["O", 0.6582, 0.1548, 0.9157], ["O", 0.1783, 0.3087, 0.9621], ["O", 0.2795, 0.787, 0.8517], ["O", 0.6687, 0.3651, 0.8316], ["Ti", 0.8472, 0.3347, 0.6672], ["O", 0.6722, 0.3328, 0.959], ["O", 0.1152, 0.8027, 0.9617], ["Ti", 0.3534, 0.3341, 0.9364], ["O", 0.6414, 0.9881, 0.6962], ["O", 0.7271, 0.2986, 0.7003], ["Ti", 0.0063, 0.1772, 0.6685], ["O", 0.9762, 0.4865, 0.6498], ["O", 0.626, 0.6256, 0.8404], ["O", 0.1068, 0.2403, 0.8643], ["Ti", 0.7214, 0.2351, 0.8324], ["O", 0.0526, 0.6956, 0.7011], ["Hf", 0.8178, 0.8518, 0.9282], ["O", 0.493, 0.495, 0.9593], ["O", 0.1607, 0.8668, 0.6516], ["Ti", 0.1706, 0.393, 0.8902], ["O", 0.4075, 0.1709, 0.6525], ["Ti", 0.4365, 0.9261, 0.8329], ["O", 0.3638, 0.0346, 0.8174], ["Ti", 0.2216, 0.6077, 0.827], ["O", 0.3599, 0.1975, 0.9609], ["O", 0.0505, 0.4862, 0.7477], ["O", 0.1667, 0.3239, 0.6514], ["Ti", 0.4916, 0.1486, 0.9383], ["O", 0.3501, 0.8188, 0.6956], ["O", 0.4231, 0.3102, 0.8538], ["Hf", 0.7116, 0.827, 0.8492], ["O", 0.6494, 0.6469, 0.9155], ["O", 0.1812, 0.1452, 0.8185], ["O", 0.1999, 0.494, 0.704], ["Ti", 0.6686, 0.509, 0.9327], ["O", 0.8572, 0.2885, 0.8034], ["O", 0.2397, 0.1176, 0.7569], ["O", 0.3557, 0.3203, 0.6995], ["O", 0.6544, 0.8192, 0.9573], ["Ti", 0.1298, 0.9235, 0.7609], ["O", 0.9933, 0.0186, 0.6526], ["Ti", 0.55, 0.4392, 0.8291], ["O", 0.1981, 0.0216, 0.8706], ["O", 0.8733, 0.2023, 0.96], ["O", 0.3394, 0.4886, 0.9123], ["O", 0.1855, 0.2182, 0.9137], ["O", 0.4761, 0.9488, 0.6489], ["O", 0.8451, 0.1985, 0.7435], ["O", 0.6834, 0.3284, 0.6491], ["Hf", 0.3451, 0.483, 0.6774], ["O", 0.8053, 0.7821, 0.6993], ["Hf", 0.2924, 0.8591, 0.8939], ["O", 0.8388, 0.6941, 0.6518], ["Hf", 0.4767, 0.6866, 0.9306], ["O", 0.3488, 0.0302, 0.9169], ["O", 0.4868, 0.1241, 0.7058], ["Ti", 0.0204, 0.1819, 0.9411], ["O", 0.2362, 0.8304, 0.7536], ["Ti", 0.0411, 0.3304, 0.7289], ["O", 0.9327, 0.0516, 0.9093], ["O", 0.0156, 0.8799, 0.7329], ["Hf", 0.1942, 0.6624, 0.7201], ["Ti", 0.5062, 0.8121, 0.6738], ["O", 0.6484, 0.8098, 0.6507], ["O", 0.4356, 0.3862, 0.7976], ["Ti", 0.0008, 0.6879, 0.9348], ["Ti", 0.9801, 0.0057, 0.8118], ["O", 0.5894, 0.0022, 0.7557], ["O", 0.0194, 0.8882, 0.7937], ["O", 0.809, 0.6567, 0.9591], ["O", 0.966, 0.0082, 0.9604], ["O", 0.0123, 0.3347, 0.9137], ["O", 0.8336, 0.5172, 0.7761], ["O", 0.5694, 0.8814, 0.849], ["O", 0.1918, 0.5184, 0.8633], ["O", 0.0509, 0.1541, 0.706], ["Ti", 0.9493, 0.4729, 0.7836], ["Ti", 0.5681, 0.3078, 0.6822], ["O", 0.6386, 0.4843, 0.6923], ["O", 0.9932, 0.1497, 0.7881], ["O", 0.2231, 0.4642, 0.806], ["O", 0.4957, 0.0321, 0.9634], ["Ti", 0.4058, 0.8419, 0.7655], ["Hf", 0.003, 0.8308, 0.6869], ["O", 0.8516, 0.1818, 0.6478], ["O", 0.9303, 0.9547, 0.8521], ["O", 0.4803, 0.0323, 0.8685]]}, "definitions": "The barrier for holes is the channel's valence edge less the insulator's, and that for electrons is the insulator's conduction edge less the channel's. By our own rule, the glass's valence edge passes over one filled level for every 20 anions, which in oxides usually puts it 0.2 to 0.7 eV under the highest, and with nitrogen can put it further. Its conduction edge passes over up to as many empty levels that are spread over fewer than ten atoms.", "run_times": ["r²SCAN and HSE06 on the channel's crystal (4 atoms): 11 s on 16 vCPUs (Intel Xeon).", "melt, quench and vibrations of the glass with PET-MAD, 6 runs (102 atoms): 1,561 to 2,541 s each on 4 vCPUs (AMD EPYC).", "r²SCAN relaxation of the glass in the DFT code, 6 runs (102 atoms): 176 to 588 s each on 16 vCPUs (AMD EPYC).", "levels of the glass in the DFT code, once with HSE06 and twice with dielectric-dependent PBE0, 6 runs (102 atoms): 340 to 670 s each on 16 vCPUs (AMD EPYC).", "melt and quench of the insulator on the channel with PET-MAD, 10 runs (285 atoms): 932 to 2,369 s each on 16 vCPUs (AMD EPYC, Intel Xeon).", "r²SCAN relaxation of the stack in the DFT code, 10 runs (375 atoms): 422 to 1,216 s each on 16 vCPUs (AMD EPYC, Intel Xeon)."]}